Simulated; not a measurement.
{"formula": "Rb6Au3O", "space_group": "R-3", "property": "electric field gradients and quadrupole couplings", "method": {"name": "r²SCAN", "program": "dft", "known_error": "These runs use's own PAW data, which differ from the ground state's."}, "notes": ["The gradients are for atoms at rest. Vzz is the tensor's principal value of largest size. A coupling is the size of eQVzz/h, for the isotope's tabulated quadrupole moment Q (Stone, IAEA, INDC(NDS)-0833, 2021). A site's number counts its element's sites in the structure's order.", "Spin–orbit coupling is left out, which can move the gradients at and beside Au. In our tests it moved some heavy elements' by next to nothing, and Bi's in Bi₂Se₃ by over half."], "caution": "Some of these results are doubtful; see the notes after them.", "structure": {"cell": {"a": 14.156, "c": 14.533}, "sites": [["Rb", "18f", 0.0263, 0.1805, 0.4051], ["Rb", "18f", 0.0483, 0.1823, 0.8949], ["Au", "18f", 0.044, 0.2817, 0.6693], ["O", "3a", 0, 0, 0], ["O", "3b", 0, 0, 0.5]], "relaxed_in": "r²SCAN", "starting_structure": "a calculated one from the Alexandria database"}, "values": {"sites": {"Rb1": {"Vzz_1e21_V_per_m2": -7.88, "asymmetry": 0.47, "isotope": "87Rb", "quadrupole_coupling_size_MHz": 25.5, "highest_NQR_line_MHz": 13.2}, "Rb2": {"Vzz_1e21_V_per_m2": -7.8, "asymmetry": 0.13, "isotope": "87Rb", "quadrupole_coupling_size_MHz": 25.2, "highest_NQR_line_MHz": 12.6}, "Au": {"Vzz_1e21_V_per_m2": -2.78, "asymmetry": 0.4, "Vzz_axis": "at 81° to its shortest bond (to Rb)", "isotope": "197Au", "quadrupole_coupling_size_MHz": 36.7, "highest_NQR_line_MHz": 18.9}, "O1": {"Vzz_1e21_V_per_m2": 0.79, "asymmetry": 0.0, "isotope": "17O", "quadrupole_coupling_size_MHz": 0.49, "highest_NQR_line_MHz": 0.147}, "O2": {"Vzz_1e21_V_per_m2": 0.75, "asymmetry": 0.0, "isotope": "17O", "quadrupole_coupling_size_MHz": 0.464, "highest_NQR_line_MHz": 0.139}}}, "ground_state": {"method": "r²SCAN", "program": "dft", "energy_above_hull_meV_per_atom": 50, "magnetic_order": "none"}, "notes_on_the_results": {"notes": ["At Au, a coarser mesh of k-points changes the gradient by 8%.", "By Löwdin's projections in the DFT code, Au's d orbitals hold 9.96 electrons, and dxy + dx²−y² − (dxz + dyz)/2 − dz² is 0.00, with z along the axis of Vzz. These counts move charge from anions to cations, so they compare only between sites with like neighbours, and to about 0.03 electron. A positive imbalance makes Vzz more positive, but uneven p orbitals, which aren't counted, often outweigh it.", "The gradient at Au is less sure than the known error says. Those of linear gold(I) were 11 to 38% too small, and those of square-planar gold(III) up to 1.9 mm/s off, most of all where the measured one is near zero.", "At Rb1, Rb2, O1 and O2, a coarser mesh of k-points may change the gradient by up to a quarter, or by 0.04 × 10²¹ V/m² where it is small."]}, "run_times": {"this_property": ["r²SCAN single point with electric field gradients (20 atoms, 250 k-points): 94 s on 16 vCPUs (Intel Xeon).", "r²SCAN single point with electric field gradients on a coarser k-mesh as a check (20 atoms, 128 k-points): 2.4 min on 4 vCPUs (Intel Xeon).", "r²SCAN single point (20 atoms, 128 k-points): 43 s on 16 vCPUs (Intel Xeon).", "Together these used 46 vCPU-minutes."]}}